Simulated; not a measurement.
{"formula": "La3Cu", "space_group": "Cmcm", "property": "surface energy and work function", "of": {"face": "(0 0 1)", "termination": "La, with LaCu at 2.00 Å beneath it as cut"}, "method": {"name": "r²SCAN on a slab", "program": "dft", "known_error": "In our r²SCAN tests, work functions were 0.2 eV too low on average and up to 0.7 (37 faces of 16 crystals), and five elements' mean surface energies within 21% of measurement; compounds' are untested."}, "notes": ["The surface stress is rough: in our test on one face of a metal, it went from 0.8 to 1.9 N/m with the mesh and the thickness.", "The cut breaks 29.3 La–La (3.53 to 3.73 Å) and 8.4 La–Cu (3.55 Å) bonds per nm², for the two new faces together.", "The slab is bare and stoichiometric. A learned potential (PET-OMat) chose its cut and starting positions, from which r²SCAN relaxed it. A reconstruction may have been missed, and no other thickness was tried."], "values": {"surface_energy_J_per_m2": 0.87, "work_function_eV": 2.85, "tensile_surface_stress_averaged_over_directions_N_per_m": -0.3, "outer_atoms_move_out_from_slab_middle_A": {"La": -0.46}}, "structure": {"cell": {"a": 3.829, "b": 12.473, "c": 10.236}, "sites": [["La", "4c", 0, 0.0761, 0.25], ["La", "8f", 0, 0.3656, 0.0542], ["Cu", "4c", 0, 0.7702, 0.25]], "relaxed_in": "r²SCAN", "starting_structure": "a calculated one from the Alexandria database", "slab": {"atoms": 16, "thickness_A": 20.5, "surface_cell": {"a": 3.83, "b": 6.52, "gamma": 72.9}}}, "ground_state": {"method": "r²SCAN", "program": "dft", "energy_above_hull_meV_per_atom": 17, "magnetic_order": "none"}, "run_times": {"this_property": ["The learned potential PET-OMat, first guess at the structure, which DFT may not use (8 atoms): 7 s on 4 vCPUs (AMD EPYC).", "The learned potential PET-OMat, screening and relaxations of candidate slabs, 3 runs (at most 112 atoms): from 41 s (1 face) to 2.7 min (14 faces) on 16 vCPUs (AMD EPYC), summing to 4.6 min.", "r²SCAN relaxation in a fixed cell, 4 runs (cell with vacuum): from 36 s (24 atoms, 40 k-points, 5 steps) to 1.7 min (24 atoms, 30 k-points, 6 steps) on 16 vCPUs, summing to 4.0 min.", "r²SCAN single point, 7 runs: from 16 s (8 atoms, 945 k-points) to 1.9 min (24 atoms, 75 k-points, cell with vacuum) on 16 vCPUs, summing to 5.2 min.", "Together these used 3.7 vCPU-hours.", "These runs were for 4 cuts of its faces together."]}}